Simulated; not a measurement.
{"formula": "Ti3Ta3Sn2", "space_group": "R32", "property": "plasma frequency and Fermi velocity", "method": {"name": "r²SCAN", "program": "The DFT code and BoltzTraP2 26.3.1", "known_error": "In our tests on 28 metals, its plasma frequencies missed the measured ones by 13% in the median and were mostly too high, most of all in the magnets Fe and FeSn, at 1.7 and 2.6 times the measured."}, "notes": ["BoltzTraP2 interpolated the bands from 396 irreducible k-points. The sums over the Fermi surface are at 300 K, without spin–orbit coupling. The plasma frequency is Drude's, unscreened. All electrons are taken to have one mean free path λ, which isn't calculated. Correlations that make electrons heavier are left out.", "These are the figures of the magnetic order that is given, and can change much with that order."], "caution": "The crystal's structure or ground state is in some doubt; see the notes after the results.", "structure": {"cell": {"a": 7.398, "c": 9.222}, "sites": [["Ti", "9d", 0.7423, 0, 0], ["Ta", "9e", 0.2374, 0, 0.5], ["Sn", "6c", 0, 0, 0.2418]], "relaxed_in": "r²SCAN", "starting_structure": "a calculated one from the Open Quantum Materials Database"}, "values": {"plasma_frequency_eV": 3.18, "rms_fermi_velocity_1e5_m_per_s": 2.38, "resistivity_times_mean_free_path_1e-16_ohm_m2": 12.8, "lowest_plasma_frequency_eV": 3.13, "highest_plasma_frequency_eV": 3.2, "resistivity_times_mean_free_path_along_best_axis_1e-16_ohm_m2": 12.8, "resistivity_times_mean_free_path_along_worst_axis_1e-16_ohm_m2": 12.8, "spin_polarisation_of_current_percent": 18}, "ground_state": {"method": "r²SCAN", "program": "dft", "energy_above_hull_meV_per_atom": 64, "magnetic_order": "ferromagnetic"}, "notes_on_the_results": {"notes": ["The plasma frequency is 3.20 eV in the ab plane and 3.13 along c, with a root mean square of 3.18.", "The mean plasma frequency is 2.44 eV for the majority spin and 2.04 eV for the minority spin, which add in squares. In these sums the two spins have 0.70 and 0.54 states per eV and atom, with root-mean-square velocities of 2.43 and 2.32 × 10⁵ m/s. With one relaxation time, the current's spin polarisation is 18%, in favour of the majority spin.", "The remaining notes are on the crystal's structure and ground state.", "DFT often gives a metal weak moments that the real one lacks, so this one's may not be real."]}, "run_times": {"this_property": ["r²SCAN single point with band energies, 5 runs (8 atoms, 864 k-points, spin-polarised): from 29 s (bands at 170 k-points) to 72 s (bands at 320 k-points) on 16 vCPUs, summing to 4.3 min.", "BoltzTraP2, band interpolation and Boltzmann transport, 3 runs (8 atoms): from 4 s (15 bands, 58 irreducible k-points) to 7 s (17 bands, 396 irreducible k-points) on 4 vCPUs (Intel Xeon), summing to 16 s.", "Together these used 70 vCPU-minutes."]}}